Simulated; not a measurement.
{"formula": "NiCu", "space_group": "P-3m1", "property": "relaxed structure and formation energy", "method": {"name": "r²SCAN", "program": "dft", "known_error": "On magnetic metals in our tests, it missed measured formation enthalpies by 0.08 eV per atom and volumes by 2% on average. Its competing phases and elements may have used one too. Put on one zero, their energies agreed within 0.13 meV per atom in nine of ten, but about one magnetic run in fifty ended in another state."}, "notes": ["A learned potential took the relaxation's first steps, and DFT finished it. No distortion of lower symmetry was looked for, except any that an order of spins or orbitals brings, so the crystal may be unstable against one.", "The hull is built from a list of measured and predicted phases of these elements, in the same method. Most of those were relaxed by a learned potential and then loosely by DFT, which in a few left the potential's cell as it was.", "In our tests the cohesive energies of 22 transition metals missed by 0.4 eV per atom on average, and a compound carries its elements' errors in proportion.", "The states at the Fermi level are averaged over about 0.1 eV.", "The formation energy is relative to ferromagnetic fcc Ni and fcc Cu.", "r²SCAN can give a metal moments that are too large, or that the real one lacks, and can choose the wrong order."], "caution": "Some of these results are doubtful; see the notes after them.", "structure": {"cell": {"a": 2.486, "c": 8.201}, "sites": [["Ni", "2d", "1/3", "2/3", 0.1196], ["Cu", "2d", "1/3", "2/3", 0.6277]], "relaxed_in": "r²SCAN", "before_relaxation": {"source": "a calculated one from the Alexandria database", "space_group": "P-3m1", "cell": {"a": 2.513, "c": 8.314}, "sites": [["Ni", "2d", "1/3", "2/3", 0.121], ["Cu", "2d", "1/3", "2/3", 0.6284]]}}, "values": {"formation_energy_eV_per_atom": 0.044, "energy_above_hull_meV_per_atom": 44, "cohesive_energy_eV_per_atom": 4.23, "band_gap_eV": 0.0, "states_at_fermi_level_per_eV_per_atom": 0.88, "unenhanced_sommerfeld_coefficient_mJ_per_K2_per_mol_of_atoms": 2.08, "density_g_per_cm3": 9.25, "volume_Å3_per_atom": 10.98, "magnetic_order": "antiferromagnetic", "kind_of_order_is_decided_in_this_method": false, "net_moment_μB_per_formula_unit": 0.0, "dimensions_of_bonding": 3, "is_polar": false, "nearest_neighbours_Å": {"Ni–Ni": 2.43, "Cu–Cu": 2.49}, "neighbours": {"Ni": "9 Ni (3 at 2.43 and 6 at 2.49 Å) and 3 Cu at 2.52 Å [anticuboctahedron]", "Cu": "9 Cu (6 at 2.49 and 3 at 2.54 Å) and 3 Ni at 2.52 Å [anticuboctahedron]"}, "lowest_mixture_of_other_formulas": [{"formula": "Cu", "share_of_atoms": 0.5}, {"formula": "Ni", "share_of_atoms": 0.5}], "energy_above_that_mixture_meV_per_atom": 44}, "notes_on_the_results": {"notes": ["Another structure of this formula, one from the Materials Project in space group R-3m, lies 5 meV per atom below the crystal. That structure has a formation energy of 0.039 eV per atom and 10.9 Å³ per atom, and is listed with 2 atoms in its primitive cell. On its own mesh of k-points, that structure's gap is zero in r²SCAN.", "The magnetic order is undecided, since the lowest states are too close to rank with confidence."]}, "run_times": {"relaxation_and_ground_state": ["The learned potential PET-OMat, first guess at the structure, which DFT may not use (4 atoms): 8 s on 4 vCPUs (AMD EPYC).", "r²SCAN single point, 8 runs: from 8 s (4 atoms, 225 k-points, spin-polarised) to 16 s (8 atoms, 576 k-points, spin-polarised, light settings) on 4 vCPUs (AMD EPYC), summing to 95 s.", "r²SCAN single point, 5 runs (spin-polarised): from 10 s (8 atoms, 576 k-points, light settings) to 22 s (16 atoms, 288 k-points, light settings) on 16 vCPUs (AMD EPYC), summing to 84 s.", "r²SCAN relaxation (4 atoms, 900 k-points, spin-polarised, 5 steps): 14 s on 4 vCPUs (AMD EPYC).", "r²SCAN relaxation, 2 runs (spin-polarised, 5 steps): 17 s (4 atoms, 5,832 k-points) and 26 s (8 atoms, 2,916 k-points) on 16 vCPUs (AMD EPYC).", "r²SCAN single point, 4 runs (spin-polarised, light settings): from 22 s (8 atoms, 576 k-points) to 46 s (16 atoms, 288 k-points) on 16 vCPUs (AMD EPYC), summing to 2.2 min.", "r²SCAN single point with band energies (8 atoms, 2,916 k-points, bands at 273 k-points, spin-polarised): 25 s on 16 vCPUs (AMD EPYC).", "Together these used 84 vCPU-minutes."]}}